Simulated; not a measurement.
{"formula": "ScZrPtGa", "space_group": "Amm2", "property": "plasma frequency and Fermi velocity", "method": {"name": "r²SCAN", "program": "The DFT code and BoltzTraP2 26.3.1", "known_error": "In our tests on 28 metals, its plasma frequencies missed the measured ones by 13% in the median and were mostly too high, most of all in the magnets Fe and FeSn, at 1.7 and 2.6 times the measured."}, "notes": ["BoltzTraP2 interpolated the bands from 430 irreducible k-points. The sums over the Fermi surface are at 300 K, without spin–orbit coupling. The plasma frequency is Drude's, unscreened. All electrons are taken to have one mean free path λ, which isn't calculated. Correlations that make electrons heavier are left out."], "values": {"plasma_frequency_eV": 3.38, "rms_fermi_velocity_1e5_m_per_s": 3.45, "resistivity_times_mean_free_path_1e-16_ohm_m2": 16.1, "lowest_plasma_frequency_eV": 2.46, "highest_plasma_frequency_eV": 4.68, "resistivity_times_mean_free_path_along_best_axis_1e-16_ohm_m2": 9.38, "resistivity_times_mean_free_path_along_worst_axis_1e-16_ohm_m2": 25.9}, "structure": {"cell": {"a": 4.198, "b": 3.51, "c": 10.34}, "sites": [["Sc", "2a", 0, 0, 0], ["Zr", "2b", 0.5, 0, 0.2906], ["Pt", "2b", 0.5, 0, 0.5584], ["Ga", "2a", 0, 0, 0.7245]], "relaxed_in": "r²SCAN", "starting_structure": "a calculated one from the Alexandria database"}, "ground_state": {"method": "r²SCAN", "program": "dft", "energy_above_hull_meV_per_atom": 66, "magnetic_order": "none"}, "notes_on_the_results": {"notes": ["The plasma frequency is 4.68 eV along b, 2.50 along a and 2.46 along c, with a root mean square of 3.38. On their own k-mesh, these sums have 0.70 states per eV and atom at the Fermi level.", "The resistivity times λ is 9.38 × 10⁻¹⁶ Ω m² along b, 24.2 along a and 25.9 along c, with a harmonic mean of 16.1."]}, "run_times": {"this_property": ["r²SCAN single point with band energies, 3 runs (4 atoms, 576 k-points): from 15 s (bands at 192 k-points) to 24 s (bands at 320 k-points) on 4 vCPUs (AMD EPYC), summing to 61 s.", "BoltzTraP2, band interpolation and Boltzmann transport, 2 runs (4 atoms, 4 bands): 4 s (192 irreducible k-points) and 5 s (430 irreducible k-points) on 4 vCPUs (AMD EPYC).", "Together these used 4.7 vCPU-minutes."]}}